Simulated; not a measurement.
{"what": "the Zr 3d and O 1s XPS lines at a defect", "defect": "a vacancy of O", "place": "5.4 Å into the amorphous ZrO₂ from interface 1, amorphous ZrO₂ under amorphous Al₂O₃", "stack": "amorphous ZrO₂ on amorphous Al₂O₃", "series": ["XPS lines: the O vacancy in a stack of amorphous ZrO₂ on amorphous Al₂O₃, by its depth at interface 1, amorphous ZrO₂ under amorphous Al₂O₃"], "model": "The clean cell has 250 atoms and is 11.0 × 11.0 Å in the plane. It repeats 12 Å of amorphous ZrO₂ and 11 Å of amorphous Al₂O₃, with no vacuum. The periodic stack has 12 Å of amorphous ZrO₂ and 11 Å of amorphous Al₂O₃, with two abrupt interfaces and no hydrogen. Both glasses were melted and quenched together, with walls to keep their cations from mixing, on the learned potential NEP89, and then annealed on the learned potential PET-MAD, while a restraint kept the layers from polarising along the normal. This one was chosen from 8 that r²SCAN relaxed, by their energies, gaps, built-in fields and odd coordinations. It was made with Hf, of which Zr then replaced all. r²SCAN aged it by keeping whichever of 294 local disturbances lowered it, and relaxed its atoms and its period at a fixed area. The glass rearranged a little on that replacement, with atoms moving by up to 1.3 Å. It is one model of many possible local structures.", "method": "XPS binding energies by ΔSCF in VASP 6.6.1, with plane waves to 420 eV and PAW potentials, in the screened hybrid HSE06, the meta-GGA r²SCAN and the GGA PBEsol, each self-consistent. A binding energy is the total energy with one core electron taken from one atom, less the ground state's, with the atoms held. The valence electrons relax about the hole. The hole is spherical and has no spin, and the other core electrons are frozen, so there are no multiplets, spin–orbit splittings, satellites or widths. The structures were relaxed beforehand in our DFT code's HSE06. The runs have the one k-point (¼, ¼, ¼). The electron leaves the cell, and the hole's periodic images are removed by this study's own solution of Komsa and Pasquarello's model, with the layers' calculated optical permittivities. That leaves a lone hole at its nearest interface, with the thick layer on each side going on for ever, and with any layer of under 8.5 Å between them as it is. No layer has free carriers. The defect has the lowest form that a search found near its site, from starts that were built by rule or proposed by learned potentials. It's named as it was built, and its bonds show what it became. Only a few of the added and near atoms have a hole. Most near ones were picked for a bond to an added atom or for the largest change of their potential in our DFT code, so they aren't typical. Each charge has the spin that a search for lower electronic states found in our DFT code, and keeps it with the hole. Of the charges that stayed at the defect, those given are up to three that HSE06 has lowest as the Fermi level crosses the gap of amorphous ZrO₂, with the one at its top, and the neutral one of a bare O vacancy. None under −4 was tried, and those over +4 only for some impurities and added protons. The defect's own images are removed by that model too, with static permittivities, and its cell is lined up with the clean stack at the far atoms. The PAW files are Al_GW, O and Zr_sv. VASP's warning from BRMIX comes once, as a charged cell's run starts from neutral atoms' densities, and is harmless there. Where mixing didn't settle, a run went on by direct minimisation, and any error from FEXCP is that first try's.", "known_errors": "Against measurements, this study's HSE06 values (r²SCAN's at metals) were off on average by 0.32 eV (28.4%) in 55 shifts of atoms at interfaces or defects (with the right sign in 50 of the 51 of 0.3 eV or more), 0.33 eV (12.1%) in 16 shifts between layers (with the right sign in 16 of the 16 of 0.3 eV or more) and 0.42 eV (42% of a typical shift of 1 eV) in 38 lines counted from another element's or from a metal's Fermi level. Our marks are 25% with nine right signs in ten for each of the first two groups, and 0.5 eV for the third. By those, the first misses. Without GeO₂'s values, whose miss led us to change Ge's PAW file, the first group was 0.29 eV (26.6%) off, and the first misses. 49 more measured values have no calculated one. A measured peak's assignment to a bonding is itself often inferred, and some were measured on another shell, as Ga's and Ge's 3d. Of the shifts in the first two groups, O's 12 were 0.50 eV (32.1%) off. As a test of the frozen core, HSE06's shifts between gas molecules were set against all-electron ΔSCF in PySCF: Zr 3d was, in one shift, 0.09 eV (4%) too large; O 1s was, on average over 15 shifts, 0.02 eV (1%) off. In r²SCAN, a cell of twice the area moved six shifts in three clean stacks by up to 0.04 eV (4% of a shift of 1 eV), and a 4 × 4 mesh of k-points by up to 0.01. A shift between two layers includes this model's interface dipole. Its error can only be judged from the band offsets, which have the functional's own error too. Over this study's defects the size checks average 0.02, 0.03 and 0.07 eV at charges 0, ±1 and ±2 (about 9, 3 and 6% of the initial-state changes), though far-reaching forms have none. At ±3 and ±4, where few have one, the correction for the defect's images averages 0.4 eV (25%). No higher charge has one, so those are the least sure. ", "notes": ["With the defect in charge +2, 5 bonds beyond the defect's own atoms have formed or broken, so the changes include a rearrangement of the stack."], "conventions": "A shift is positive where the binding energy is higher, and counts from a layer's mean line in the clean stack: Zr 3d and O 1s from that of the amorphous ZrO₂. A mean line is that of the layer's regular inner atoms, with their mean initial state and the mean screening of up to three of them. A shift's initial-state part is that of the core's Kohn–Sham level in the ground state, and its final-state part is the rest, which comes from how the hole is screened. Each binding energy is calculated as a difference from the same line in a gas, and put on an absolute scale by the measured O 1s at 539.9 eV in H₂O (as given in Huang, J. Chem. Theory Comput., 20, 7990, 2024). A shift uses no measured value. The valence edge of amorphous ZrO₂ is its bulk's, at the layer's middle in the clean stack, in each functional's own bands, and a crystal's includes spin–orbit coupling. Its distance from this cell's last filled level is our DFT code's, with r²SCAN's for PBEsol. A measurement from the Fermi level is higher by that level's height over the edge. An IAO charge is an atom's charge in our DFT code's intrinsic atomic orbitals, in HSE06, without the hole. Atoms keep their numbers in the clean stack. A depth counts from the plane that divides two layers, which an interface's own atoms can lie on either side of. Interface 1 is amorphous ZrO₂ under amorphous Al₂O₃. Interface 2 is amorphous ZrO₂ over amorphous Al₂O₃. Added atoms follow the last. A change is an atom's binding energy with the defect, less its own in the clean stack. Places in Å count from the defect's centre, with z across the layers. A size check is what a cell of twice the area, relaxed again, would add to a line's initial-state part, going by the potential at that atom in our DFT code's HSE06. The values don't include it.", "mean_lines_of_the_clean_stack": [{"line": "Zr 3d", "layer": "amorphous ZrO₂", "inner_atoms": 21, "of_which_a_hole_counts_in_the_mean": 3, "shift_eV": "the zero", "Zr 3d binding energy from the valence edge of amorphous ZrO₂, less that of gaseous ZrF₄ from the vacuum, eV": {"HSE06": -11.94, "r²SCAN": -11.14, "PBEsol": -10.84}, "standard_deviation_of_their_initial_state_shifts_in_PBEsol_eV": 0.17, "slope_of_the_layer's_initial_state_shifts_along_z_in_PBEsol_eV_per_nm": -0.05, "part of the line that is screening by the other layers, in the continuum model, eV": 0.04}, {"line": "O 1s", "layer": "amorphous ZrO₂", "inner_atoms": 39, "of_which_a_hole_counts_in_the_mean": 3, "shift_eV": "the zero", "O 1s binding energy from the valence edge of amorphous ZrO₂, eV": {"HSE06": 527.23, "r²SCAN": 527.95, "PBEsol": 528.38}, "standard_deviation_of_their_initial_state_shifts_in_PBEsol_eV": 0.19, "slope_of_the_layer's_initial_state_shifts_along_z_in_PBEsol_eV_per_nm": -0.05, "part of the line that is screening by the other layers, in the continuum model, eV": 0.04}, {"line": "O 1s", "layer": "amorphous Al₂O₃", "inner_atoms": 39, "of_which_a_hole_counts_in_the_mean": 3, "shift_eV": {"HSE06": 0.86, "r²SCAN": 0.94, "PBEsol": 0.85}, "O 1s binding energy from the valence edge of amorphous ZrO₂, eV": {"HSE06": 528.09, "r²SCAN": 528.88, "PBEsol": 529.23}, "standard_deviation_of_their_initial_state_shifts_in_PBEsol_eV": 0.44, "slope_of_the_layer's_initial_state_shifts_along_z_in_PBEsol_eV_per_nm": -0.32, "part of the line that is screening by the other layers, in the continuum model, eV": -0.08}], "the_same_atoms_in_the_clean_stack": [{"atom": "Zr5", "place": "4.9 Å into the amorphous ZrO₂ from interface 2", "bonds_angstrom": {"O56": 2.056, "O52": 2.11, "O92": 2.123, "O194": 2.135, "O249": 2.184, "O75": 2.223, "O207": 2.263}, "iao_charge": 1.55, "Zr 3d shift, eV": {"HSE06": -0.18, "r²SCAN": -0.16, "PBEsol": -0.17}, "parts_of_PBEsol's_shift_eV": {"initial_state": -0.17, "final_state": 0.0}}, {"atom": "O237", "place": "4.4 Å into the amorphous ZrO₂ from interface 1", "bonds_angstrom": {"Zr36": 2.169, "Zr14": 2.236, "Zr29": 2.257}, "bond_angles_degrees": [98, 100, 136], "iao_charge": -0.89, "O 1s shift, eV": {"HSE06": 0.04, "r²SCAN": 0.04, "PBEsol": 0.01}, "parts_of_PBEsol's_shift_eV": {"initial_state": 0.17, "final_state": -0.16}}, {"atom": "O249", "place": "4.5 Å into the amorphous ZrO₂ from interface 2", "bonds_angstrom": {"Zr7": 2.067, "Zr26": 2.132, "Zr5": 2.184}, "bond_angles_degrees": [97, 101, 147], "iao_charge": -0.81, "O 1s shift, eV": {"HSE06": -0.14, "r²SCAN": -0.14, "PBEsol": -0.16}, "parts_of_PBEsol's_shift_eV": {"initial_state": -0.13, "final_state": -0.03}}, {"atom": "O54", "place": "4.2 Å into the amorphous ZrO₂ from interface 1", "bonds_angstrom": {"Zr4": 2.11, "Zr9": 2.121, "Zr12": 2.222, "Zr26": 2.25}, "iao_charge": -0.79, "O 1s shift, eV": {"HSE06": 0.27, "r²SCAN": 0.22, "PBEsol": 0.24}, "parts_of_PBEsol's_shift_eV": {"initial_state": 0.13, "final_state": 0.11}}], "with_the_defect": [{"charge": "+2", "net_spin_moment_mu_B": 0, "Fermi levels at which our DFT code's HSE06 has it lowest of the charges that stayed at the defect, in eV over the valence edge of amorphous ZrO₂ where that layer comes nearest, in a gap of 5.06 eV": [0.0, 4.11], "place": "5.5 Å into the amorphous ZrO₂ from interface 1", "new_bonds_angstrom": {"Zr9–O237": 2.19}, "broken_bonds_angstrom": {"Zr7–O52": 3.16, "Zr20–O194": 3.31, "Zr36–O237": 3.38, "Zr38–O46": 2.97, "O86–Al161": 2.78}, "atoms_with_a_hole": [{"atom": "Zr5", "which": "2.2 Å from the defect's centre", "place": "4.7 Å into the amorphous ZrO₂ from interface 2", "bonds_angstrom": {"O194": 2.009, "O52": 2.055, "O92": 2.083, "O249": 2.129, "O75": 2.143, "O207": 2.145}, "iao_charge": 1.55, "Zr 3d shift, eV": {"HSE06": 0.01, "r²SCAN": -0.02, "PBEsol": -0.05}, "parts_of_PBEsol's_shift_eV": {"initial_state": -0.09, "final_state": 0.04}, "change_eV": {"HSE06": 0.18, "r²SCAN": 0.15, "PBEsol": 0.12}, "parts_of_PBEsol's_change_eV": {"initial_state": 0.08, "final_state": 0.04}}, {"atom": "O237", "which": "2.8 Å from the defect's centre", "place": "4.0 Å into the amorphous ZrO₂ from interface 1", "bonds_angstrom": {"Zr29": 2.085, "Zr9": 2.188, "Zr14": 2.193}, "bond_angles_degrees": [101, 107, 145], "iao_charge": -0.84, "O 1s shift, eV": {"HSE06": 0.12, "r²SCAN": 0.1, "PBEsol": 0.06}, "parts_of_PBEsol's_shift_eV": {"initial_state": 0.1, "final_state": -0.04}, "change_eV": {"HSE06": 0.08, "r²SCAN": 0.06, "PBEsol": 0.05}, "parts_of_PBEsol's_change_eV": {"initial_state": -0.07, "final_state": 0.12}}, {"atom": "O249", "which": "2.3 Å from the defect's centre", "place": "4.7 Å into the amorphous ZrO₂ from interface 2", "bonds_angstrom": {"Zr26": 2.073, "Zr5": 2.129, "Zr7": 2.242}, "bond_angles_degrees": [95, 123, 139], "iao_charge": -0.84, "O 1s shift, eV": {"HSE06": 0.46, "r²SCAN": 0.43, "PBEsol": 0.36}, "parts_of_PBEsol's_shift_eV": {"initial_state": 0.4, "final_state": -0.04}, "change_eV": {"HSE06": 0.61, "r²SCAN": 0.57, "PBEsol": 0.52}, "parts_of_PBEsol's_change_eV": {"initial_state": 0.53, "final_state": -0.01}}, {"atom": "O54", "which": "2.1 Å from the defect's centre", "place": "4.4 Å into the amorphous ZrO₂ from interface 1", "bonds_angstrom": {"Zr9": 2.106, "Zr26": 2.154, "Zr4": 2.259, "Zr12": 2.503}, "iao_charge": -0.84, "O 1s shift, eV": {"HSE06": 0.7, "r²SCAN": 0.64, "PBEsol": 0.6}, "parts_of_PBEsol's_shift_eV": {"initial_state": 0.61, "final_state": -0.01}, "change_eV": {"HSE06": 0.43, "r²SCAN": 0.42, "PBEsol": 0.35}, "parts_of_PBEsol's_change_eV": {"initial_state": 0.48, "final_state": -0.13}}], "near_atoms_angstrom": {"O54": [-0.55, 1.76, 1.01], "O194": [0.76, -1.91, -0.63], "Zr5": [1.08, -0.41, -1.93], "O249": [-0.37, 1.15, -1.94], "Zr9": [1.51, 1.35, 1.16], "O52": [1.99, 1.0, -0.74], "Zr26": [-1.92, 1.25, -0.57], "O237": [2.27, -0.68, 1.46], "O104": [-2.75, 0.43, 1.24], "O90": [-2.24, -2.39, -0.08], "O213": [-0.06, -3.08, 1.46], "O111": [-3.12, 0.11, -1.63], "Zr14": [1.93, -2.8, 1.02], "O48": [-0.67, 0.17, 3.5], "Zr6": [-0.59, -3.55, -0.6], "O92": [0.27, -1.67, -3.37], "O250": [1.28, 3.52, 1.09]}, "PBEsol's initial-state changes of the near atoms' lines, with no hole, eV": {"O54 1s": 0.48, "O194 1s": 0.32, "Zr5 3d": 0.08, "O249 1s": 0.53, "Zr9 3d": 0.3, "O52 1s": 0.19, "Zr26 3d": 0.32, "O237 1s": -0.07, "O104 1s": 0.4, "O90 1s": 0.12, "O213 1s": 0.13, "O111 1s": 0.28, "Zr14 3d": 0.17, "O48 1s": 0.29, "Zr6 3d": 0.24, "O92 1s": 0.26, "O250 1s": 0.05}}, {"charge": "0", "net_spin_moment_mu_B": 0, "Fermi levels at which our DFT code's HSE06 has it lowest of the charges that stayed at the defect, in eV over the valence edge of amorphous ZrO₂ where that layer comes nearest, in a gap of 5.06 eV": [4.12, 5.06], "place": "5.5 Å into the amorphous ZrO₂ from interface 1", "new_bonds_angstrom": {"Zr9–O237": 2.25}, "broken_bonds_angstrom": {"Zr20–O194": 2.86, "Zr36–O237": 3.18, "O86–Al161": 2.72}, "atoms_with_a_hole": [{"atom": "Zr5", "which": "2.1 Å from the defect's centre", "place": "4.8 Å into the amorphous ZrO₂ from interface 2", "bonds_angstrom": {"O52": 2.072, "O194": 2.08, "O92": 2.152, "O249": 2.179, "O207": 2.244, "O75": 2.285}, "iao_charge": 1.29, "Zr 3d shift, eV": {"HSE06": -1.44, "r²SCAN": -1.27, "PBEsol": -1.09}, "parts_of_PBEsol's_shift_eV": {"initial_state": -0.56, "final_state": -0.53}, "change_eV": {"HSE06": -1.27, "r²SCAN": -1.1, "PBEsol": -0.93}, "parts_of_PBEsol's_change_eV": {"initial_state": -0.4, "final_state": -0.53}, "size_check_eV": -0.04}, {"atom": "O237", "which": "2.8 Å from the defect's centre", "place": "4.2 Å into the amorphous ZrO₂ from interface 1", "bonds_angstrom": {"Zr29": 2.115, "Zr14": 2.203, "Zr9": 2.25}, "bond_angles_degrees": [100, 105, 140], "iao_charge": -0.87, "O 1s shift, eV": {"HSE06": -0.3, "r²SCAN": -0.28, "PBEsol": -0.27}, "parts_of_PBEsol's_shift_eV": {"initial_state": -0.11, "final_state": -0.16}, "change_eV": {"HSE06": -0.34, "r²SCAN": -0.32, "PBEsol": -0.28}, "parts_of_PBEsol's_change_eV": {"initial_state": -0.28, "final_state": 0.0}, "size_check_eV": 0.02}, {"atom": "O249", "which": "2.6 Å from the defect's centre", "place": "4.5 Å into the amorphous ZrO₂ from interface 2", "bonds_angstrom": {"Zr26": 2.078, "Zr7": 2.081, "Zr5": 2.179}, "bond_angles_degrees": [96, 101, 149], "iao_charge": -0.78, "O 1s shift, eV": {"HSE06": -0.17, "r²SCAN": -0.14, "PBEsol": -0.12}, "parts_of_PBEsol's_shift_eV": {"initial_state": 0.01, "final_state": -0.13}, "change_eV": {"HSE06": -0.02, "r²SCAN": 0.0, "PBEsol": 0.04}, "parts_of_PBEsol's_change_eV": {"initial_state": 0.14, "final_state": -0.1}, "size_check_eV": -0.02}, {"atom": "O54", "which": "2.3 Å from the defect's centre", "place": "4.2 Å into the amorphous ZrO₂ from interface 1", "bonds_angstrom": {"Zr9": 2.131, "Zr4": 2.158, "Zr26": 2.196, "Zr12": 2.265}, "iao_charge": -0.8, "O 1s shift, eV": {"HSE06": 0.2, "r²SCAN": 0.18, "PBEsol": 0.23}, "parts_of_PBEsol's_shift_eV": {"initial_state": 0.25, "final_state": -0.02}, "change_eV": {"HSE06": -0.06, "r²SCAN": -0.04, "PBEsol": -0.01}, "parts_of_PBEsol's_change_eV": {"initial_state": 0.12, "final_state": -0.13}, "size_check_eV": -0.03}], "near_atoms_angstrom": {"Zr5": [0.98, -0.33, -1.8], "Zr26": [-1.69, 1.13, -0.53], "Zr9": [1.38, 1.26, 1.01], "O54": [-0.64, 1.89, 1.23], "O194": [0.92, -2.14, -0.79], "O52": [2.03, 1.22, -0.91], "O249": [-0.41, 1.32, -2.16], "O237": [2.37, -0.75, 1.3], "O104": [-2.73, 0.36, 1.28], "O213": [-0.07, -3.05, 1.41], "O111": [-2.98, 0.0, -1.57], "O90": [-2.29, -2.48, -0.15], "O48": [-0.7, 0.16, 3.51], "Zr14": [1.95, -2.88, 0.95], "Zr6": [-0.58, -3.59, -0.62], "O92": [0.2, -1.65, -3.31], "O106": [1.96, 1.19, 3.02]}, "PBEsol's initial-state changes of the near atoms' lines, with no hole, eV": {"Zr5 3d": -0.4, "Zr26 3d": -0.37, "Zr9 3d": -0.25, "O54 1s": 0.12, "O194 1s": -0.05, "O52 1s": -0.01, "O249 1s": 0.14, "O237 1s": -0.28, "O104 1s": 0.0, "O213 1s": -0.08, "O111 1s": 0.05, "O90 1s": -0.06, "O48 1s": -0.03, "Zr14 3d": -0.1, "Zr6 3d": -0.08, "O92 1s": -0.03, "O106 1s": -0.3}}], "agreement_of_the_functionals_on_the_changes": {"margin": 0.1, "all methods": {"on_each_atom's_sign": {"agree": 5, "disagree": 0, "too_close_to_tell": 3}, "on_each_pair's_order": {"agree": 23, "disagree": 0, "too_close_to_tell": 5}}, "r²SCAN against HSE06": {"on_each_atom's_sign": {"agree": 5, "disagree": 0, "too_close_to_tell": 3}, "on_each_pair's_order": {"agree": 24, "disagree": 0, "too_close_to_tell": 4}, "mean_difference": 0.0162, "mean_absolute_difference_as_percent_of_the_mean_size": 11.0, "mean_absolute_difference_in_changes_between_atoms_as_percent_of_their_mean_size": 10.5}, "PBEsol against HSE06": {"on_each_atom's_sign": {"agree": 5, "disagree": 0, "too_close_to_tell": 3}, "on_each_pair's_order": {"agree": 23, "disagree": 0, "too_close_to_tell": 5}, "mean_difference": 0.0312, "mean_absolute_difference_as_percent_of_the_mean_size": 25.8, "mean_absolute_difference_in_changes_between_atoms_as_percent_of_their_mean_size": 23.3}}, "median minutes for one hole on 32 CPUs, with each functional starting from the last one's orbitals": {"PBEsol": 2.9, "r²SCAN": 3.5, "HSE06": 25.0}, "run_times": ["single points of the ground state in VASP, in PBEsol, then r²SCAN, then HSE06, 3 runs (249 to 250 atoms): 2,390 to 3,497 s each on 32 vCPUs (AMD EPYC, Intel Xeon).", "single points with a core hole in VASP, in PBEsol, then r²SCAN, then HSE06, 21 runs (249 to 250 atoms): 1,312 to 4,280 s each on 32 vCPUs (AMD EPYC, Intel Xeon)."]}